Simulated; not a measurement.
{"material": "P2₁/c MoO₂(010) on P6₃/mmc Ti₂AlN(0001)", "family": "joints between two conductors", "design": {"substrate": "Ti2AlN", "film": "MoO2", "fit": 1}, "method": "One abrupt interface between two stoichiometric slabs in vacuum, at 0 K, with the film strained to the substrate. Indices are on the axes of each space group's standard setting. Each crystal was relaxed beforehand in r²SCAN+rVV10 in VASP. The learned potential PET-MAD ranked its faces and endings, and with D3 chose the arrangement, and but for magnetic metals and some other magnets set the film's thinning and inner displacements and each slab's far face, which DFT holds as they are. r²SCAN+rVV10 in our DFT code (PAW, 480 eV, dipole correction) relaxed up to 6 Å on each side of the interface, and the same atoms of each slab alone, for up to three pairs of endings. The values are those of the pair with the highest work of separation less the cost of its two cuts, which is the potential's less what the bare slabs gain in DFT.", "check_against_measurements": {"summary": "The works were compared with published values for 30 pairs. The 6 pairs of solid elements, whose values rest on estimated surface energies, were 0.27 J/m² off (root mean square), but the 24 of a metal on a carbide, nitride or boride, mostly measured as liquid drops and then raised by 28% (the median by which the solid metals' calculated surface energies exceed their liquids' measured surface tensions), were 1.3 J/m² too high on average, and their differences hardly beat predicting none (1.15 against 1.26 J/m²). The work functions of 41 faces, nearly all of elements, were 0.31 eV off, and 0.11 eV too low on average. Works between other compounds, and the distance, are unchecked. About a fifth of the library was added after this comparison: most of its magnets, ordered alloys and semimetals, every crystal of over 24 atoms, and those with Pr, Nd or a noble gas.", "properties": {"work of separation": {"bar": "missed, with an error in a change of 1.18 J/m², against a bar of 0.45 and 1.44 for predicting no change", "least_change_taken_as_resolved": "1.45 J/m²"}, "contact potential": {"bar": "missed, with an error in a change of 0.41 eV, against a bar of 0.30 and 0.82 for predicting no change", "least_change_taken_as_resolved": "0.45 eV"}}}, "warnings": ["MoO₂ is taken to have no magnetic order, and so has no spin here, whether or not r²SCAN would give it a moment.", "Nothing tests how far the two crystals would react in time, or whether this interface could be grown. Other faces, endings or oxygen contents can give very different values."], "substrate": {"formula": "Ti2AlN", "space_group": "P6_3/mmc", "lattice_lengths_A": [2.975, 2.975, 13.605], "face": "(0001)", "cells_in_the_ending": 1, "outer_planes_before_relaxing": "Ti, N at 1.2 Å, Ti at 2.3 Å", "on_the_relaxed_bare_face": "each element's outermost atom lies at a depth of 0.0 Å for Ti, 1.1 Å for N and 4.5 Å for Al", "bare_work_function_eV": 4.87}, "film": {"formula": "MoO2", "space_group": "P2_1/c", "lattice_lengths_A": [5.534, 4.865, 5.636], "face": "(010)", "cells_in_the_ending": 1, "outer_planes_before_relaxing": "O₂, Mo₂ at 1.1 Å, O₂ at 2.1 Å, O₂ at 2.5 Å", "on_the_relaxed_bare_face": "each element's outermost atom lies at a depth of 0.0 Å for O and 1.3 Å for Mo", "note": "The lattice lengths are the unstrained crystal's, and the bare levels the strained film's.", "bare_work_function_eV": 6.23}, "fit": "4 cells of MoO₂(010) on 13 of Ti₂AlN(0001), with [101] along [7-5-20], in 99.7 Å² and 224 atoms; the film is strained by −2.8% and −4.9% in the plane and +4.5% along its normal", "values": {"work_of_separation_J_per_m2": 4.31, "shortest_distance_across_A": 1.87, "contact_potential_eV": 1.36}, "standard_errors": {}, "definitions": {"work_of_separation_J_per_m2": "The energy to part the interface into two relaxed slabs, with the film still strained.", "shortest_distance_across_A": "The shortest distance between an atom of the substrate and one of the film.", "contact_potential_eV": "The film's work function less the substrate's, on the bare faces that join."}, "search": ["the learned potential PET-MAD, with D3's dispersion, relaxed 64 placings of 2 pairs of endings, and has a work of separation of 4.46 J/m² for this one", "Ti₂AlN ends, before relaxing and in one cell of its face, in Ti, N at 1.2 Å, Ti at 2.3 Å", "MoO₂ ends, before relaxing and in one cell of its face, in O₂, Mo₂ at 1.1 Å, O₂ at 2.1 Å, O₂ at 2.5 Å"], "other_endings": [], "bonding": "shortest distance across 1.87 Å (O–Ti, the film's atom first); contacts within 1.17 times their covalent radii and 0.7 Å of both atoms' shortest: O–Ti 19.1 per nm² at 1.87–2.50 Å, Mo–Ti 4.0 per nm² at 2.61–2.73 Å", "structure": {"cell_A": [[-2.975, 10.306, 0.0], [-7.438, -7.73, 0.0], [0.0, 0.0, 38.4]], "symbols": "Al Ti N Ti Al Ti N Ti Al Ti N Ti Al Ti N Ti Al Ti N Ti Al Ti N Ti Al Ti N Ti Al Ti N Ti Al Ti N Ti Al Ti N Ti Al Ti N Ti Al Ti N Ti Al Ti N Ti Al Ti N Ti Al Ti N Ti Al Ti N Ti Al Ti N Ti Al Ti N Ti Al Ti N Ti Al Ti N Ti Al Ti N Ti Al Ti N Ti Al Ti N Ti Al Ti N Ti Al Ti N Ti Al Ti N Ti O O Mo Mo O O O O Mo Mo O O O O Mo Mo O O O O Mo Mo O O O O Mo Mo O O O O Mo Mo O O O O Mo Mo O O O O Mo Mo O O O O Mo Mo O O O O Mo Mo O O O O Mo Mo O O O O Mo Mo O O O O Mo Mo O O O O Mo Mo O O O O Mo Mo O O O O Mo Mo O O O O Mo Mo O O O O Mo Mo O O O O Mo Mo O O O O Mo Mo O O", "substrate_atoms": 104, "positions_from_the_learned_potential_A": [[-5.95, -3.44, 6.57], [-4.46, -4.3, 8.8], [-5.95, -5.15, 9.97], [-5.95, -3.44, 11.13], [-4.46, -4.29, 13.34], [-5.94, -3.45, 15.58], [-5.98, -5.15, 16.75], [-4.44, -4.3, 17.81], [-7.44, -0.86, 6.57], [-5.95, -1.72, 8.8], [-7.44, -2.58, 9.97], [-7.44, -0.86, 11.13], [-5.95, -1.72, 13.34], [-7.41, -0.88, 15.54], [-7.42, -2.6, 16.71], [-5.95, -1.79, 17.9], [-8.92, 1.71, 6.57], [-7.44, 0.86, 8.8], [-8.93, 0.0, 9.97], [-8.93, 1.72, 11.13], [-7.44, 0.86, 13.34], [-8.92, 1.74, 15.52], [-8.91, -0.02, 16.6], [-7.51, 0.82, 17.87], [-4.46, -0.86, 6.57], [-2.98, -1.72, 8.8], [-4.46, -2.58, 9.97], [-4.46, -0.86, 11.13], [-2.98, -1.72, 13.34], [-4.45, -0.87, 15.58], [-4.42, -2.55, 16.75], [-2.85, -1.78, 17.98], [-5.95, 1.71, 6.57], [-4.46, 0.86, 8.8], [-5.95, 0.0, 9.97], [-5.95, 1.72, 11.13], [-4.46, 0.86, 13.34], [-5.97, 1.71, 15.54], [-5.99, -0.01, 16.72], [-4.55, 0.89, 17.79], [-7.44, 4.29, 6.57], [-5.95, 3.43, 8.8], [-7.44, 2.58, 9.97], [-7.44, 4.29, 11.13], [-5.95, 3.44, 13.34], [-7.46, 4.29, 15.54], [-7.48, 2.56, 16.7], [-6.01, 3.46, 17.81], [-2.97, 1.71, 6.57], [-1.49, 0.86, 8.8], [-2.98, 0.0, 9.97], [-2.98, 1.72, 11.13], [-1.49, 0.86, 13.34], [-2.97, 1.72, 15.59], [-2.97, 0.0, 16.78], [-1.4, 0.84, 17.89], [-4.46, 4.29, 6.57], [-2.98, 3.43, 8.8], [-4.46, 2.58, 9.97], [-4.46, 4.29, 11.13], [-2.98, 3.44, 13.34], [-4.48, 4.29, 15.54], [-4.47, 2.6, 16.7], [-3.04, 3.53, 17.95], [-5.95, 6.87, 6.57], [-4.46, 6.01, 8.8], [-5.95, 5.15, 9.97], [-5.95, 6.87, 11.13], [-4.46, 6.01, 13.34], [-5.95, 6.87, 15.56], [-5.92, 5.17, 16.69], [-4.41, 6.04, 17.97], [-7.44, -6.01, 6.57], [-8.93, 3.43, 8.8], [-0.0, 0.0, 9.97], [-7.44, -6.01, 11.13], [-8.93, 3.44, 13.34], [-7.43, -5.99, 15.56], [-10.39, 2.59, 16.66], [-8.92, 3.49, 17.95], [-1.49, 4.29, 6.57], [-7.44, -4.3, 8.8], [-1.49, 2.58, 9.97], [-1.49, 4.29, 11.13], [-7.44, -4.29, 13.34], [-1.47, 4.28, 15.56], [-1.51, 2.58, 16.72], [-7.53, -4.28, 18.01], [-2.97, 6.87, 6.57], [-8.93, -1.72, 8.8], [-2.98, 5.15, 9.97], [-2.98, 6.87, 11.13], [-8.93, -1.72, 13.34], [-2.98, 6.86, 15.53], [-3.0, 5.14, 16.63], [-8.95, -1.74, 17.83], [-1.49, -0.86, 6.57], [-2.98, 8.59, 8.8], [-4.46, 7.73, 9.97], [-1.49, -0.86, 11.13], [-2.98, 8.59, 13.34], [-1.51, -0.85, 15.57], [-4.45, 7.7, 16.68], [-2.9, 8.56, 17.79], [-5.17, 2.03, 31.83], [-5.63, 4.73, 31.6], [-0.56, 1.91, 30.46], [-6.48, 5.94, 30.39], [-2.06, 2.99, 29.66], [-2.89, 5.49, 29.61], [-4.68, 3.58, 29.01], [-5.32, 6.25, 28.96], [-3.17, 2.79, 27.96], [-3.93, 5.09, 27.9], [-1.77, 1.62, 27.04], [-2.42, 4.3, 26.93], [-4.29, 2.35, 26.48], [-5.13, 4.84, 26.4], [-0.58, 1.86, 25.45], [-6.48, 6.01, 25.39], [-1.94, 3.04, 24.51], [-2.78, 5.53, 24.36], [-4.64, 3.61, 23.93], [-5.3, 6.23, 23.83], [-3.09, 2.83, 22.97], [-3.91, 5.11, 22.84], [-1.76, 1.63, 22.01], [-2.45, 4.28, 21.78], [-4.22, 2.39, 21.41], [-5.13, 4.93, 21.21], [-0.55, 1.77, 20.43], [-6.58, 6.04, 20.24], [-1.72, 3.0, 19.32], [-2.91, 5.37, 19.2], [-3.68, -3.12, 31.83], [-4.14, -0.42, 31.6], [-2.05, 7.07, 30.46], [-4.99, 0.79, 30.39], [-3.55, 8.15, 29.66], [-1.4, 0.33, 29.61], [-3.19, -1.57, 29.01], [-3.83, 1.1, 28.96], [-4.66, 7.94, 27.96], [-2.44, -0.06, 27.9], [-3.26, 6.78, 27.04], [-0.93, -0.86, 26.93], [-2.81, -2.8, 26.48], [-3.64, -0.31, 26.4], [-2.07, 7.02, 25.45], [-4.99, 0.86, 25.39], [-3.45, 8.17, 24.5], [-1.32, 0.36, 24.45], [-3.16, -1.59, 23.96], [-3.78, 1.13, 23.86], [-4.62, 7.92, 22.95], [-2.39, -0.08, 22.94], [-3.31, 6.78, 21.89], [-0.92, -0.89, 21.92], [-2.88, -2.79, 21.38], [-3.65, -0.36, 21.46], [-2.13, 7.09, 20.28], [-4.82, 0.86, 20.45], [-3.95, 7.99, 19.3], [-1.76, 0.31, 19.67], [-8.89, -1.83, 31.83], [-9.35, 0.87, 31.6], [-4.28, -1.95, 30.46], [-10.2, 2.08, 30.39], [-5.78, -0.87, 29.66], [-6.61, 1.62, 29.61], [-8.39, -0.28, 29.01], [-9.04, 2.38, 28.96], [-6.89, -1.08, 27.96], [-7.65, 1.22, 27.9], [-5.49, -2.24, 27.04], [-6.14, 0.43, 26.93], [-8.01, -1.52, 26.48], [-8.85, 0.98, 26.4], [-4.3, -2.0, 25.45], [-10.2, 2.15, 25.39], [-5.67, -0.82, 24.45], [-6.5, 1.66, 24.35], [-8.39, -0.24, 23.92], [-9.03, 2.37, 23.82], [-6.91, -1.04, 22.93], [-7.66, 1.25, 22.8], [-5.59, -2.26, 21.98], [-6.22, 0.41, 21.72], [-8.06, -1.45, 21.37], [-8.87, 0.98, 21.21], [-4.39, -1.98, 20.57], [-2.9, 9.76, 20.23], [-4.47, -0.76, 19.0], [-6.2, 1.68, 19.06], [-7.4, -6.98, 31.83], [-7.86, -4.29, 31.6], [-5.77, 3.2, 30.46], [-8.71, -3.07, 30.39], [-7.27, 4.28, 29.66], [-5.12, -3.53, 29.61], [-6.91, -5.44, 29.01], [-7.55, -2.77, 28.96], [-8.38, 4.08, 27.96], [-6.16, -3.93, 27.9], [-6.98, 2.91, 27.04], [-4.65, -4.72, 26.93], [-6.53, -6.67, 26.48], [-7.36, -4.18, 26.4], [-5.79, 3.15, 25.45], [-8.71, -3.0, 25.39], [-7.17, 4.3, 24.46], [-5.04, -3.51, 24.38], [-6.9, -5.48, 23.91], [-7.53, -2.76, 23.82], [-8.33, 4.04, 22.9], [-6.18, -3.99, 22.87], [-6.98, 2.91, 21.83], [-4.7, -4.77, 21.81], [-6.49, -6.74, 21.29], [-7.35, -4.18, 21.25], [-5.65, 3.23, 20.37], [-8.67, -2.94, 20.3], [-7.4, 4.3, 19.08], [-5.51, -3.36, 19.23]], "relaxed_positions_A": [[-5.95, -3.44, 6.57], [-4.46, -4.3, 8.8], [-5.95, -5.15, 9.97], [-5.95, -3.44, 11.13], [-4.46, -4.29, 13.34], [-5.93, -3.45, 15.6], [-5.97, -5.14, 16.79], [-4.43, -4.32, 17.89], [-7.44, -0.86, 6.57], [-5.95, -1.72, 8.8], [-7.44, -2.58, 9.97], [-7.44, -0.86, 11.13], [-5.95, -1.72, 13.34], [-7.44, -0.87, 15.57], [-7.44, -2.61, 16.72], [-5.96, -1.8, 17.94], [-8.92, 1.71, 6.57], [-7.44, 0.86, 8.8], [-8.93, 0.0, 9.97], [-8.93, 1.72, 11.13], [-7.44, 0.86, 13.34], [-8.94, 1.75, 15.56], [-8.92, -0.02, 16.66], [-7.48, 0.86, 17.89], [-4.46, -0.86, 6.57], [-2.98, -1.72, 8.8], [-4.46, -2.58, 9.97], [-4.46, -0.86, 11.13], [-2.98, -1.72, 13.34], [-4.47, -0.87, 15.57], [-4.44, -2.56, 16.75], [-2.98, -1.74, 17.88], [-5.95, 1.71, 6.57], [-4.46, 0.86, 8.8], [-5.95, 0.0, 9.97], [-5.95, 1.72, 11.13], [-4.46, 0.86, 13.34], [-5.98, 1.72, 15.54], [-5.99, -0.02, 16.73], [-4.53, 0.88, 17.81], [-7.44, 4.29, 6.57], [-5.95, 3.43, 8.8], [-7.44, 2.58, 9.97], [-7.44, 4.29, 11.13], [-5.95, 3.44, 13.34], [-7.44, 4.3, 15.57], [-7.46, 2.57, 16.73], [-5.98, 3.45, 17.85], [-2.97, 1.71, 6.57], [-1.49, 0.86, 8.8], [-2.98, 0.0, 9.97], [-2.98, 1.72, 11.13], [-1.49, 0.86, 13.34], [-2.98, 1.72, 15.59], [-2.97, 0.01, 16.77], [-1.47, 0.89, 17.95], [-4.46, 4.29, 6.57], [-2.98, 3.43, 8.8], [-4.46, 2.58, 9.97], [-4.46, 4.29, 11.13], [-2.98, 3.44, 13.34], [-4.47, 4.29, 15.57], [-4.47, 2.59, 16.72], [-3.01, 3.48, 18.0], [-5.95, 6.87, 6.57], [-4.46, 6.01, 8.8], [-5.95, 5.15, 9.97], [-5.95, 6.87, 11.13], [-4.46, 6.01, 13.34], [-5.93, 6.88, 15.58], [-5.92, 5.17, 16.74], [-4.4, 5.99, 18.03], [-7.44, -6.01, 6.57], [-8.93, 3.43, 8.8], [-0.0, 0.0, 9.97], [-7.44, -6.01, 11.13], [-8.93, 3.44, 13.34], [-7.44, -6.0, 15.59], [-10.43, 2.6, 16.74], [-8.92, 3.5, 17.95], [-1.49, 4.29, 6.57], [-7.44, -4.3, 8.8], [-1.49, 2.58, 9.97], [-1.49, 4.29, 11.13], [-7.44, -4.29, 13.34], [-1.48, 4.28, 15.57], [-1.51, 2.59, 16.73], [-7.55, -4.31, 18.0], [-2.97, 6.87, 6.57], [-8.93, -1.72, 8.8], [-2.98, 5.15, 9.97], [-2.98, 6.87, 11.13], [-8.93, -1.72, 13.34], [-3.01, 6.87, 15.58], [-2.99, 5.13, 16.68], [-8.91, -1.74, 17.84], [-1.49, -0.86, 6.57], [-2.98, 8.59, 8.8], [-4.46, 7.73, 9.97], [-1.49, -0.86, 11.13], [-2.98, 8.59, 13.34], [-1.49, -0.85, 15.6], [-4.45, 7.71, 16.79], [-2.86, 8.59, 17.87], [-5.02, 2.03, 31.87], [-5.48, 4.73, 31.64], [-0.41, 1.91, 30.5], [-6.33, 5.94, 30.43], [-1.91, 2.99, 29.71], [-2.74, 5.49, 29.65], [-4.53, 3.58, 29.06], [-5.17, 6.25, 29.01], [-3.02, 2.79, 28.0], [-3.78, 5.09, 27.95], [-1.62, 1.62, 27.09], [-2.27, 4.3, 26.98], [-4.14, 2.35, 26.53], [-4.98, 4.84, 26.44], [-0.43, 1.86, 25.49], [-6.33, 6.01, 25.43], [-1.79, 3.04, 24.55], [-2.65, 5.52, 24.43], [-4.5, 3.62, 23.99], [-5.15, 6.26, 23.87], [-2.96, 2.83, 23.0], [-3.77, 5.11, 22.88], [-1.63, 1.67, 22.02], [-2.25, 4.29, 21.88], [-4.11, 2.5, 21.46], [-5.01, 4.92, 21.27], [-0.37, 1.79, 20.43], [-6.46, 6.13, 20.32], [-1.71, 2.94, 19.36], [-2.83, 5.38, 19.26], [-3.53, -3.12, 31.87], [-3.99, -0.42, 31.64], [-1.9, 7.06, 30.5], [-4.84, 0.79, 30.43], [-3.4, 8.15, 29.71], [-1.25, 0.33, 29.65], [-3.04, -1.57, 29.06], [-3.68, 1.1, 29.01], [-4.51, 7.94, 28.0], [-2.29, -0.06, 27.95], [-3.11, 6.78, 27.09], [-0.78, -0.86, 26.98], [-2.66, -2.8, 26.53], [-3.49, -0.31, 26.44], [-1.92, 7.02, 25.49], [-4.84, 0.86, 25.43], [-3.3, 8.18, 24.54], [-1.17, 0.35, 24.48], [-3.02, -1.57, 23.98], [-3.63, 1.12, 23.9], [-4.46, 7.95, 22.97], [-2.25, -0.06, 22.94], [-3.14, 6.78, 21.96], [-0.7, -0.84, 22.0], [-2.66, -2.73, 21.39], [-3.45, -0.26, 21.4], [-1.89, 7.02, 20.34], [-4.69, 1.03, 20.42], [-3.53, 8.03, 19.56], [-1.49, 0.21, 19.69], [-8.74, -1.83, 31.87], [-9.2, 0.87, 31.64], [-4.13, -1.95, 30.5], [-10.05, 2.08, 30.43], [-5.63, -0.87, 29.71], [-6.46, 1.62, 29.65], [-8.24, -0.28, 29.06], [-8.89, 2.38, 29.01], [-6.74, -1.08, 28.0], [-7.5, 1.22, 27.95], [-5.34, -2.24, 27.09], [-5.99, 0.43, 26.98], [-7.86, -1.52, 26.53], [-8.7, 0.98, 26.44], [-4.15, -2.0, 25.49], [-10.05, 2.15, 25.43], [-5.52, -0.83, 24.53], [-6.35, 1.65, 24.4], [-8.23, -0.27, 23.97], [-8.86, 2.36, 23.87], [-6.73, -1.06, 22.97], [-7.49, 1.2, 22.86], [-5.36, -2.28, 22.08], [-6.0, 0.37, 21.8], [-7.84, -1.51, 21.4], [-8.67, 0.94, 21.29], [-4.24, -1.93, 20.65], [-2.65, 9.8, 20.34], [-4.53, -0.77, 19.06], [-6.16, 1.65, 19.1], [-7.25, -6.98, 31.87], [-7.71, -4.29, 31.64], [-5.62, 3.2, 30.5], [-8.56, -3.07, 30.43], [-7.12, 4.28, 29.71], [-4.97, -3.53, 29.65], [-6.76, -5.44, 29.06], [-7.4, -2.77, 29.01], [-8.23, 4.08, 28.0], [-6.01, -3.93, 27.95], [-6.83, 2.91, 27.09], [-4.5, -4.72, 26.98], [-6.38, -6.67, 26.53], [-7.21, -4.18, 26.44], [-5.64, 3.15, 25.49], [-8.56, -3.0, 25.43], [-7.01, 4.31, 24.53], [-4.9, -3.52, 24.46], [-6.75, -5.48, 23.97], [-7.38, -2.77, 23.87], [-8.2, 4.05, 22.96], [-6.04, -3.99, 22.92], [-6.88, 2.89, 21.92], [-4.5, -4.76, 21.93], [-6.31, -6.7, 21.36], [-7.19, -4.18, 21.33], [-5.61, 3.25, 20.46], [-8.55, -2.99, 20.35], [-7.28, 4.31, 19.19], [-5.3, -3.27, 19.37]], "largest_force_eV_per_A": 0.079}, "run_times": ["structure search with the learned potential PET-MAD and D3 (224 atoms): 590 s on 16 vCPUs (AMD EPYC).", "r²SCAN+rVV10 relaxation of a slab in our DFT code, 3 runs (104 to 224 atoms): 96 to 1,319 s each on 16 vCPUs (AMD EPYC).", "r²SCAN+rVV10 single point of a slab in our DFT code (224 atoms): 241 s on 60 vCPUs (AMD EPYC).", "r²SCAN+rVV10 single point of a slab in our DFT code, 2 runs (104 to 120 atoms): 107 to 165 s each on 16 vCPUs (AMD EPYC)."]}